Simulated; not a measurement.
{"defect": "a vacancy of O", "passivant": "S", "place": "0.6 Å into the amorphous Al₂O₃ from interface 1, amorphous Al₂O₃ under amorphous SiO₂", "stack": "amorphous Al₂O₃ on amorphous SiO₂", "series": ["the passivants of one O vacancy (at O128, a vacancy of O) in a stack of amorphous Al₂O₃ on amorphous SiO₂, by the passivant"], "model": "The clean cell has 235 atoms and is 11.0 × 11.0 Å in the plane. It repeats 11 Å of amorphous Al₂O₃ and 13 Å of amorphous SiO₂, with no vacuum. The periodic stack has 11 Å of amorphous Al₂O₃ and 13 Å of amorphous SiO₂, with two abrupt interfaces and no hydrogen. Both glasses were melted and quenched together, with walls to keep their cations from mixing, on the learned potential NEP89, and then annealed on the learned potential PET-MAD, while a restraint kept the layers from polarising along the normal. This one was chosen from 8 that r²SCAN relaxed, by their energies, gaps, built-in fields and odd coordinations. r²SCAN aged it by keeping whichever of 140 local disturbances lowered it, and relaxed its atoms and its period at a fixed area. It is one model of many possible local structures.", "method": "Plane-wave PAW DFT in our DFT code, with waves that fade out about a cutoff of 510 eV and end at 561, the one k-point (¼, ¼, ¼) and 0.01 eV of Gaussian smearing. The meta-GGA r²SCAN and the screened hybrid HSE06 each relaxed all the atoms, at a fixed lattice. The learned potential PET-MAD, which knows no charge, relaxed 44 starts of the bare defect and 48 with the passivant, and proposed their forms. Rough neutral single points, and then the relaxed states' orbitals, suggested which charges could be stable with the Fermi level between about -0.5 and 7.0 eV on HSE06's scale below. No charge past ±4 was tried, nor past ±2 in a cell that differs from the clean one only by an O atom or an added H. This case is an exception, as its search went on to +6. r²SCAN relaxed the likeliest forms, and any that were built by rule, with the charge +2, +1 or 0 when bare and +6, +5, +4, +3, +2, +1 or 0 with the passivant. In each charge that the bare defect or the passivated one held, it also relaxed any new form among the lowest two that another learned potential found from those forms and 32 or more distortions. For the bare and the passivated defect that search had two rounds, whose starts and forms are counted together, repeats included. The second had more and other distortions, and handed up to twice as many forms to r²SCAN. There were also starts with the guest bonded to nearby O atoms, as nitrite, sulfite or selenite, and with any H of its own as a proton beside it. In the end, in the model of the images, one Gaussian and its dipole were replaced, unless that gave a lower energy, by three Gaussian charges of either sign, at the defect's centre and 4 Å above and below it, which add up to its own and are fitted to the far atoms' potential. The forms were then ranked again. HSE06 relaxed the lowest of them, and further starts. Each charge's lowest state was then solved again with a free spin and a search for lower electronic states. A charge counts only if it stays at the defect, and its periodic images are removed by this study's own solution of Komsa and Pasquarello's model for layered dielectrics. The single points are only of the charges that HSE06 holds. So small a cell can't show a shallow level. A layer's band edges are calculated apart, in the same functional on a k-mesh, and lined up by the potential at its inner atoms. They are the bulk material's, and lack a thin layer's confinement, though a monolayer's are those of the lone sheet. A crystal's have r²SCAN's shift from spin–orbit coupling, which nothing else has, and a glass's lie in the tails of its bands. No energy has vibrations or temperature.", "known_errors": "Against 10 measured activation energies of H₂'s reaction with dangling bonds and of the H's loss, with zero-point terms, HSE06 was 0.35 eV off on average (16% of their size). That missed our marks, but beat predicting no change between like cases. The others' mean misses were: HISS 0.36 eV (17%), r²SCAN 0.39 eV (18%). At the Si and Ge of a channel, its barriers counted from H₂ in the gas were on average 0.33 eV too low (21%), and its energies to free an H atom 0.48 eV too high (18%). Some of the measured barriers count from H₂ dissolved in the oxide, which could move that first error by 0.1 eV (6%) either way. Those are all in Si, SiGe, SiC or SiO₂, and no other material's, passivant's or step's energy was checked. r²SCAN's anharmonic X–H stretches were on average 2.6% from 12 measured ones, some of them on free surfaces. That failed our check, as it did no better between like cases than predicting no change. Against 10 measured levels of dangling bonds at Si and SiC under SiO₂, HSE06 was 0.58 eV off on average (28% of the gap). That failed our check, as it did no better between like cases than predicting no change. On Si its +1/0 levels were on average 0.31 eV too low (28%), and its 0/−1 levels 0.13 eV too high (12%). On SiC those of a C adatom over a second-layer C, which may not be the measured centre, were 2.01 eV too high (62%). Against 46 measured levels of main-group defects in bulk crystals, placed in the middle of such stacks' channels, HSE06 gave a value for 43, and was 0.13 eV off on average (7% of the gap). That missed our marks, but beat predicting no change between like cases. Against 24 measured levels of transition metals placed likewise, HSE06 was 0.18 eV off on average (13% of the gap). That passed our check. Against 9 measured levels in insulators, which are less surely assigned, HSE06 gave a value for 7, and was 0.54 eV off on average (8% of the insulator's calculated gap), mostly too low. That missed our marks, but beat predicting no change between like cases. Against 36 measured valence offsets at insulators, HSE06 was 0.73 eV off on average (36% of their size), mostly too low. That missed our marks, but beat predicting no change between like cases. HSE06's isotropic hyperfine couplings were a median of 22% from 9 measured ones. That missed our marks, but beat predicting no change between like cases. A 4×4 k-mesh moved r²SCAN's formation energies of seven defects by up to 0.03 eV (about 1%) in a stack on Si that is 12 Å wide, and a Si vacancy's by 0.18 eV (about 5%) in one of 11 Å. The search for forms had one round unless the method says two, and it can miss a lower one, above all in a glass. After one round, a harder search put some charge over 0.1 eV lower in r²SCAN in 18 of 70 random defects, by 0.55 eV on average (19% of those formation energies) and up to 1.3. After two, a third round did so in 8 of 50 others, by 0.47 eV on average (23% of those formation energies) and up to 1.0. A state with fewer than two unpaired electrons had our DFT code's light search for lower electronic states, and its standard one lowered none of 180 such states. In 139 defects, VASP's r²SCAN levels on the same structures differed by 0.02 eV on average (0.8% of the first layer's HSE06 gap). In 73 cases drawn at random, a wider search from another seed found a passivated form over 0.1 eV lower in r²SCAN for 21, by up to 3.44 eV (74% of its binding energy). In 69 cases, VASP's r²SCAN binding energy on the same structures differed by 0.03 eV on average (0.5%).", "notes": ["In HSE06's charge +6 the passivant has left the vacancy's neighbours, and bonds only to O70, O98 and O57. The vacancy has itself moved or spread, so that charge's energies and levels include a rearrangement, which the bare defect's may lack. ", "In HSE06's charge +5 the passivant has left the vacancy's neighbours, and bonds only to O70 and O98. The vacancy has itself moved or spread, so that charge's energies and levels include a rearrangement, which the bare defect's may lack. ", "In HSE06's charge +4 the passivant has left the vacancy's neighbours, and bonds only to O70 and O98. The vacancy has itself moved or spread, so that charge's energies and levels include a rearrangement, which the bare defect's may lack. ", "Where a charge has rebonded, that goes into its binding and reaction energies too.", "Bare: In charge +2 and +1 the atoms ended in different forms in HSE06 and r²SCAN, so part of their difference is one of structure.", "Bare: No vacancy was annealed. An ionic glass can close up around an ionised one, so charge +2 may reach lower forms, which would raise its levels. In two bulk cells of amorphous IGZO, anneals gained 0.5 to 0.9 eV, though much of that may have been the glass's own ageing.", "With the passivant: In HSE06's charge +4 every held start rebonded, so that the defect left the site at which it was made, or spread into the glass. A level to a charge that stayed includes that rearrangement, which needn't be undone when the carrier returns.", "With the passivant: In HSE06 these atoms have left their sites in the clean stack, by up to 2.3 Å: in charge +6 and +5, O188 and O218; in charge +3 and +2, S236. The energies and levels of such a charge include that rearrangement.", "With the passivant: In HSE06's charge +6, +5, +3 and +2 the stack has rebonded well beyond the defect, and an atom over 5 Å away has moved by over 1 Å. Its energy and levels include that rearrangement.", "With the passivant: In HSE06 the far atoms' potential fits the model of charge +6, +5 and +4 poorly, so its correction is less sure.", "With the passivant: A level within about 1 eV of an edge of amorphous Al₂O₃ may be that of a carrier which the glass traps by itself, beside the defect.", "With the passivant: In charge +3 it lies 1.8 Å into the amorphous Al₂O₃ from interface 1, amorphous Al₂O₃ under amorphous SiO₂.", "With the passivant: In charge +2 it lies 1.9 Å into the amorphous Al₂O₃ from interface 1, amorphous Al₂O₃ under amorphous SiO₂."], "conventions": "Edges, levels and orbitals count from each functional's own valence edge of amorphous Al₂O₃, where that layer comes nearest to the bare defect. A built-in field makes that edge vary with depth, which moves any energy that changes the charge. A binding energy is what it takes to remove the passivant, and a reaction energy is negative where passivation gives energy off. A solid element has its r²SCAN structure, a dense k-mesh, and no spin unless it's Cr, Mn, Fe, Co or Ni. An energy at an edge or at mid-gap has the Fermi level there in amorphous Al₂O₃, and each defect in its lowest held charge. Atoms keep their numbers in the clean stack, added ones follow those, and z runs across the layers. Each near atom is at its periodic image nearest the defect, so a bond may cross the cell's edge. An IAO charge is an atom's charge in our DFT code's intrinsic atomic orbitals.", "band_edges_eV": {"HSE06": {"amorphous Al₂O₃": {"valence": 0.0, "conduction": 5.44}, "amorphous SiO₂": {"valence": -0.52, "conduction": 6.95}}, "HISS": {"amorphous Al₂O₃": {"valence": 0.0, "conduction": 6.51}, "amorphous SiO₂": {"valence": -0.51, "conduction": 8.03}}, "TASK": {"amorphous Al₂O₃": {"valence": 0.0, "conduction": 6.12}, "amorphous SiO₂": {"valence": -0.52, "conduction": 7.97}}, "r²SCAN": {"amorphous Al₂O₃": {"valence": 0.0, "conduction": 4.37}, "amorphous SiO₂": {"valence": -0.51, "conduction": 5.85}}}, "binding_energy_eV": {"against a free S atom": {"with both in charge +1": {"HSE06": 3.37, "HISS": 3.33, "r²SCAN": 3.61}, "with both in charge 0": {"HSE06": 4.12, "HISS": 4.22, "r²SCAN": 4.37}, "at the valence edge": {"HSE06": 6.49, "HISS": 8.8, "r²SCAN": 3.12}, "at mid-gap": {"HSE06": 4.12, "HISS": 4.01, "r²SCAN": 4.37}, "at the conduction edge": {"HSE06": 4.12, "HISS": 4.22, "r²SCAN": 4.37}}}, "reaction_energy_at_mid-gap_eV": {"exchanging atoms with orthorhombic S₈": {"HSE06": -1.27, "HISS": -1.32, "r²SCAN": -1.42}, "from H₂S, giving off H₂": {"HSE06": -0.85, "HISS": -0.82, "r²SCAN": -1.14}}, "effect on the gap of amorphous Al₂O₃": {"bare, it has a deep level in the gap; with the passivant, it has a deep level in the gap, but in charge +6 and +5 the passivant has left the vacancy, though the search didn't reach charge +8, which may be lower": ["HSE06", "HISS"], "bare, it has a deep level in the gap; with the passivant, it has a deep level in the gap, but in charge +5 the passivant has left the vacancy, though the search didn't reach charge +8, which may be lower": ["TASK", "r²SCAN"]}, "lowest_held_charges_as_the_Fermi_level_rises_through_that_gap": {"bare": {"HSE06": ["+2", "0"], "HISS": ["+2", "0"], "TASK": ["+2", "0"], "r²SCAN": ["+2", "0"]}, "passivated": {"HSE06": ["+6", "+5", "0"], "HISS": ["+6", "+5", "+2", "0"], "TASK": ["+5", "0"], "r²SCAN": ["+5", "+1", "0"]}}, "charge_transition_levels_eV": {"bare": {"+2/+1, which are never the lowest together in HSE06": {"HSE06": 3.3, "HISS": 4.02, "TASK": 2.42, "r²SCAN": 2.3}, "+2/0": {"HSE06": 2.64, "HISS": 3.36, "TASK": 1.93, "r²SCAN": 1.78}, "+1/0, which are never the lowest together in HSE06": {"HSE06": 1.99, "HISS": 2.7, "TASK": 1.45, "r²SCAN": 1.26}}, "passivated": {"+6/+5": {"HSE06": 0.69, "HISS": 1.26, "TASK": -0.03, "r²SCAN": -0.2}, "+5/+4, which are never the lowest together in HSE06": {"HSE06": 1.81, "HISS": 2.49, "TASK": 1.14, "r²SCAN": 0.97}, "+5/+1": {"HSE06": 1.43, "HISS": 2.06, "TASK": 0.64, "r²SCAN": 0.45}, "+5/0": {"HSE06": 1.39, "HISS": 2.01, "TASK": 0.62, "r²SCAN": 0.46}, "+4/+3, which are never the lowest together in HSE06": {"HSE06": 2.06, "HISS": 2.55, "TASK": 1.77, "r²SCAN": 0.8}, "+1/0, which are never the lowest together in HSE06": {"HSE06": 1.24, "HISS": 1.81, "TASK": 0.56, "r²SCAN": 0.51}}}, "agreement_of_the_functionals": {"spread_of_the_binding_energy_at_mid-gap": "0.36 eV, or 9% of HSE06's binding energy", "all_give_the_reaction_with_the_elements_one_sign": true}, "bare_at_mid-gap_in_HSE06": [{"charge": "0", "net_spin_moment_mu_B": 0, "atoms": [{"atom": "Si132", "bonds_angstrom": {"O110": 1.629, "O65": 1.64, "O208": 1.709, "Al38": 2.388}, "bond_angles_degrees": [93.9, 95.7, 102.0, 107.7, 107.9, 145.6], "iao_charge": 1.26, "iao_charge_in_the_clean_stack": 1.76}, {"atom": "Al38", "bonds_angstrom": {"O96": 1.769, "O98": 1.769, "O70": 1.776, "Si132": 2.388}, "bond_angles_degrees": [90.7, 92.7, 99.0, 102.4, 119.8, 154.8], "iao_charge": 0.99, "iao_charge_in_the_clean_stack": 1.34}], "distances_across_the_defect_angstrom": {"Si132–Al38": 2.39}, "largest_move_of_a_host_atom_angstrom": {"within 5 Å": 0.17, "beyond": 0.15}, "localised_orbitals": [{"eV": 1.46, "spin": "both", "filling": 1.0, "share_on_the_near_atoms": 0.94, "largest_shares": {"Si132": 0.34, "Al38": 0.23, "O110": 0.13, "O208": 0.09}}], "included_correction_for_periodic_images_eV": 0.0}], "passivated_in_HSE06": [{"charge": "+6", "net_spin_moment_mu_B": 0, "atoms": [{"atom": "S236", "bonds_angstrom": {"O70": 1.477, "O98": 1.493, "O57": 1.751}, "bond_angles_degrees": [96.0, 99.1, 105.1], "iao_charge": 1.72}, {"atom": "Al4", "bonds_angstrom": {"O171": 1.686, "O178": 1.819, "O207": 1.85, "O224": 1.947}, "bond_angles_degrees": [78.8, 90.0, 91.7, 112.1, 143.5, 151.8], "iao_charge": 1.45, "iao_charge_in_the_clean_stack": 1.36}, {"atom": "O218", "bonds_angstrom": {"Al38": 1.726, "Al23": 1.742, "Al6": 2.107}, "bond_angles_degrees": [88.7, 124.3, 141.9], "iao_charge": -0.91, "iao_charge_in_the_clean_stack": -0.89}, {"atom": "Al6", "bonds_angstrom": {"O110": 1.742, "O206": 1.757, "O94": 1.818, "O86": 2.01, "O218": 2.107}, "iao_charge": 1.38, "iao_charge_in_the_clean_stack": 1.34}, {"atom": "O98", "bonds_angstrom": {"S236": 1.493, "Al38": 1.849}, "bond_angles_degrees": [123.0], "iao_charge": -0.78, "iao_charge_in_the_clean_stack": -0.91}, {"atom": "Al8", "bonds_angstrom": {"O116": 1.76, "O118": 1.769, "O125": 1.776, "O207": 1.882}, "bond_angles_degrees": [87.1, 94.3, 108.8, 112.5, 126.6, 126.7], "iao_charge": 1.38, "iao_charge_in_the_clean_stack": 1.31}, {"atom": "O77", "bonds_angstrom": {"Si148": 1.63, "Al22": 1.754}, "bond_angles_degrees": [116.5], "iao_charge": -0.94, "iao_charge_in_the_clean_stack": -0.9}, {"atom": "O178", "bonds_angstrom": {"Al52": 1.806, "Al4": 1.819, "Al13": 1.846}, "bond_angles_degrees": [98.3, 129.7, 131.8], "iao_charge": -0.89, "iao_charge_in_the_clean_stack": -0.91}], "new_bonds_angstrom": {"Al3–O74": 1.97, "Al6–O218": 2.11, "Al12–O68": 2.08, "Al13–O178": 1.85, "Al14–O99": 2.02, "Al15–O189": 1.99, "Al15–O217": 1.8, "Al17–O190": 1.94, "Al19–O106": 1.87, "Al31–O70": 2.04, "Al32–O177": 2.14, "Al36–O89": 1.9, "Al38–O188": 1.81, "Al38–O218": 1.73, "Al46–O92": 2.05, "O54–Si132": 1.74, "O57–S236": 1.75, "O70–S236": 1.48, "O84–Si163": 1.91, "O98–S236": 1.49}, "broken_bonds_angstrom": {"Al4–O218": 4.11, "Al6–O98": 3.49, "Al8–O77": 2.68, "Al8–O178": 3.18, "Al13–O218": 3.89, "Al15–O188": 4.32, "Al20–O70": 3.77, "Al23–O98": 4.48, "Al29–O217": 2.96, "Al30–O194": 2.7, "Al36–O175": 2.98, "Al37–O99": 2.75, "Al38–O70": 2.9, "Al47–O116": 2.95, "Al49–O70": 2.99}, "largest_move_of_a_host_atom_angstrom": {"within 5 Å": 2.5, "beyond": 1.05}, "localised_orbitals": [{"eV": 2.88, "spin": "both", "filling": 0.0, "share_on_the_near_atoms": 0.5, "largest_shares": {"S236": 0.22, "O57": 0.08, "Al13": 0.07, "O70": 0.04}}, {"eV": 3.01, "spin": "both", "filling": 0.0, "share_on_the_near_atoms": 0.53, "largest_shares": {"S236": 0.26, "O57": 0.09, "Al13": 0.07, "O70": 0.04}}, {"eV": 4.27, "spin": "both", "filling": 0.0, "share_on_the_near_atoms": 0.56, "largest_shares": {"S236": 0.24, "Al11": 0.06, "O98": 0.06, "O70": 0.05}}], "included_correction_for_periodic_images_eV": 4.59}, {"charge": "+5", "net_spin_moment_mu_B": 1, "atoms": [{"atom": "S236", "bonds_angstrom": {"O70": 1.524, "O98": 1.533}, "bond_angles_degrees": [101.5], "iao_charge": 1.3}, {"atom": "Al4", "bonds_angstrom": {"O171": 1.687, "O178": 1.817, "O207": 1.864, "O224": 1.899}, "bond_angles_degrees": [80.6, 91.0, 93.9, 111.4, 140.6, 148.4], "iao_charge": 1.44, "iao_charge_in_the_clean_stack": 1.36}, {"atom": "O218", "bonds_angstrom": {"Al38": 1.742, "Al23": 1.745, "Al6": 2.1}, "bond_angles_degrees": [88.2, 122.1, 144.9], "iao_charge": -0.91, "iao_charge_in_the_clean_stack": -0.89}, {"atom": "Al6", "bonds_angstrom": {"O110": 1.735, "O206": 1.758, "O94": 1.808, "O86": 2.023, "O218": 2.1}, "iao_charge": 1.38, "iao_charge_in_the_clean_stack": 1.34}, {"atom": "O98", "bonds_angstrom": {"S236": 1.533, "Al38": 1.826}, "bond_angles_degrees": [124.1], "iao_charge": -0.77, "iao_charge_in_the_clean_stack": -0.91}, {"atom": "Al8", "bonds_angstrom": {"O118": 1.758, "O116": 1.766, "O125": 1.771, "O207": 1.87}, "bond_angles_degrees": [87.2, 95.0, 109.9, 111.4, 124.7, 128.2], "iao_charge": 1.38, "iao_charge_in_the_clean_stack": 1.31}, {"atom": "O77", "bonds_angstrom": {"Si148": 1.623, "Al22": 1.75}, "bond_angles_degrees": [117.8], "iao_charge": -0.95, "iao_charge_in_the_clean_stack": -0.9}, {"atom": "O178", "bonds_angstrom": {"Al52": 1.803, "Al4": 1.817, "Al13": 1.888}, "bond_angles_degrees": [96.1, 129.6, 134.3], "iao_charge": -0.89, "iao_charge_in_the_clean_stack": -0.91}], "new_bonds_angstrom": {"Al3–O74": 1.97, "Al6–O218": 2.1, "Al12–O68": 2.11, "Al13–O178": 1.89, "Al14–O99": 2.04, "Al15–O189": 1.99, "Al15–O217": 1.81, "Al17–O190": 1.95, "Al19–O106": 1.88, "Al31–O70": 1.92, "Al32–O177": 2.19, "Al36–O89": 1.93, "Al38–O188": 1.84, "Al38–O218": 1.74, "Al46–O92": 2.05, "O54–Si132": 1.74, "O70–S236": 1.52, "O84–Si163": 1.94, "O98–S236": 1.53}, "broken_bonds_angstrom": {"Al4–O218": 4.05, "Al6–O98": 3.54, "Al8–O77": 2.79, "Al8–O178": 3.24, "Al13–O218": 3.83, "Al15–O188": 4.34, "Al20–O70": 3.72, "Al23–O98": 4.58, "Al29–O217": 2.92, "Al30–O194": 2.67, "Al36–O175": 2.96, "Al37–O99": 2.74, "Al38–O70": 2.86, "Al47–O116": 2.97, "Al49–O70": 2.91}, "largest_move_of_a_host_atom_angstrom": {"within 5 Å": 2.69, "beyond": 1.07}, "hirshfeld_spins": {"S236": 0.56, "O70": 0.13, "O98": 0.1}, "hyperfine_couplings_MHz": [{"atom": "S236", "isotope": "S-33", "isotropic": 49.6, "principal_values": [-33.4, -26.7, 208.8]}, {"atom": "O70", "isotope": "O-17", "isotropic": -14.1, "principal_values": [-61.3, 8.8, 10.1]}, {"atom": "O57", "isotope": "O-17", "isotropic": -37.9, "principal_values": [-60.0, -26.9, -26.8]}, {"atom": "O98", "isotope": "O-17", "isotropic": -10.7, "principal_values": [-48.1, 7.3, 8.6]}], "localised_orbitals": [{"eV": -0.4, "spin": "up", "filling": 1.0, "share_on_the_near_atoms": 0.96, "largest_shares": {"S236": 0.51, "O70": 0.14, "O98": 0.11, "O57": 0.09}}, {"eV": 2.28, "spin": "down", "filling": 0.0, "share_on_the_near_atoms": 0.96, "largest_shares": {"S236": 0.55, "O70": 0.12, "O98": 0.1}}, {"eV": 4.97, "spin": "up", "filling": 0.0, "share_on_the_near_atoms": 0.48, "largest_shares": {"S236": 0.25, "O98": 0.06, "O70": 0.05}}, {"eV": 5.12, "spin": "down", "filling": 0.0, "share_on_the_near_atoms": 0.66, "largest_shares": {"S236": 0.35, "O98": 0.08, "O70": 0.06}}], "included_correction_for_periodic_images_eV": 2.93}, {"charge": "+4", "net_spin_moment_mu_B": 0, "atoms": [{"atom": "S236", "bonds_angstrom": {"O70": 1.611, "O98": 1.617}, "bond_angles_degrees": [94.9], "iao_charge": 0.85}, {"atom": "Al4", "bonds_angstrom": {"O171": 1.694, "O178": 1.812, "O207": 1.86, "O224": 1.881}, "bond_angles_degrees": [81.4, 92.4, 93.7, 110.9, 140.4, 147.0], "iao_charge": 1.43, "iao_charge_in_the_clean_stack": 1.36}, {"atom": "O218", "bonds_angstrom": {"Al23": 1.752, "Al38": 1.773, "Al6": 2.088}, "bond_angles_degrees": [87.3, 120.6, 147.4], "iao_charge": -0.91, "iao_charge_in_the_clean_stack": -0.89}, {"atom": "Al6", "bonds_angstrom": {"O110": 1.72, "O206": 1.757, "O94": 1.784, "O86": 2.067, "O218": 2.088}, "iao_charge": 1.38, "iao_charge_in_the_clean_stack": 1.34}, {"atom": "O98", "bonds_angstrom": {"S236": 1.617, "Al38": 1.805}, "bond_angles_degrees": [124.3], "iao_charge": -0.8, "iao_charge_in_the_clean_stack": -0.91}, {"atom": "Al8", "bonds_angstrom": {"O118": 1.759, "O116": 1.774, "O125": 1.776, "O207": 1.875}, "bond_angles_degrees": [86.3, 95.1, 109.3, 111.7, 124.7, 129.1], "iao_charge": 1.37, "iao_charge_in_the_clean_stack": 1.31}, {"atom": "O77", "bonds_angstrom": {"Si148": 1.618, "Al22": 1.755}, "bond_angles_degrees": [118.2], "iao_charge": -0.95, "iao_charge_in_the_clean_stack": -0.9}, {"atom": "O178", "bonds_angstrom": {"Al52": 1.803, "Al4": 1.812, "Al13": 1.928}, "bond_angles_degrees": [95.9, 128.8, 135.2], "iao_charge": -0.9, "iao_charge_in_the_clean_stack": -0.91}], "new_bonds_angstrom": {"Al3–O74": 1.97, "Al6–O218": 2.09, "Al12–O68": 2.14, "Al13–O178": 1.93, "Al14–O99": 2.06, "Al15–O189": 1.99, "Al15–O217": 1.81, "Al17–O190": 1.96, "Al19–O106": 1.89, "Al31–O70": 1.84, "Al32–O177": 2.2, "Al36–O89": 1.95, "Al38–O188": 1.86, "Al38–O218": 1.77, "Al46–O92": 2.03, "O54–Si132": 1.77, "O70–S236": 1.61, "O84–Si163": 1.98, "O98–S236": 1.62}, "broken_bonds_angstrom": {"Al4–O218": 4.0, "Al6–O98": 3.55, "Al8–O77": 2.79, "Al8–O178": 3.31, "Al13–O218": 3.79, "Al15–O188": 4.36, "Al20–O70": 3.73, "Al23–O98": 4.64, "Al29–O217": 2.89, "Al30–O194": 2.67, "Al36–O175": 2.93, "Al37–O99": 2.71, "Al38–O70": 2.78, "Al47–O116": 3.01, "Al49–O70": 2.89}, "largest_move_of_a_host_atom_angstrom": {"within 5 Å": 2.81, "beyond": 1.12}, "localised_orbitals": [{"eV": 0.86, "spin": "both", "filling": 1.0, "share_on_the_near_atoms": 0.96, "largest_shares": {"S236": 0.54, "O70": 0.14, "O98": 0.11}}, {"eV": 5.46, "spin": "both", "filling": 0.0, "share_on_the_near_atoms": 0.58, "largest_shares": {"S236": 0.31, "O98": 0.07, "O70": 0.05}}], "included_correction_for_periodic_images_eV": 1.9}, {"charge": "+3", "net_spin_moment_mu_B": 1, "atoms": [{"atom": "S236", "bonds_angstrom": {"O70": 1.603, "Al38": 2.457}, "bond_angles_degrees": [93.9], "iao_charge": 0.6}, {"atom": "Al4", "bonds_angstrom": {"O171": 1.715, "O218": 1.781, "O207": 1.823, "O178": 1.886}, "bond_angles_degrees": [94.1, 96.8, 106.8, 113.0, 120.4, 121.5], "iao_charge": 1.39, "iao_charge_in_the_clean_stack": 1.36}, {"atom": "O224", "bonds_angstrom": {"Si162": 1.666, "Al13": 1.797, "Al38": 1.835}, "bond_angles_degrees": [88.0, 117.5, 139.0], "iao_charge": -0.89, "iao_charge_in_the_clean_stack": -0.9}, {"atom": "Al8", "bonds_angstrom": {"O116": 1.793, "O118": 1.816, "O207": 1.82, "O125": 1.835, "O77": 2.152}, "iao_charge": 1.34, "iao_charge_in_the_clean_stack": 1.31}, {"atom": "O178", "bonds_angstrom": {"Al13": 1.771, "Al52": 1.803, "Al4": 1.886}, "bond_angles_degrees": [98.2, 121.7, 138.8], "iao_charge": -0.89, "iao_charge_in_the_clean_stack": -0.91}, {"atom": "Al13", "bonds_angstrom": {"O194": 1.697, "O178": 1.771, "O224": 1.797, "O96": 1.8}, "bond_angles_degrees": [89.2, 95.1, 100.8, 108.2, 117.4, 137.8], "iao_charge": 1.36, "iao_charge_in_the_clean_stack": 1.37}, {"atom": "O218", "bonds_angstrom": {"Al4": 1.781, "Al38": 1.838, "Al23": 1.854}, "bond_angles_degrees": [92.4, 115.0, 141.1], "iao_charge": -0.92, "iao_charge_in_the_clean_stack": -0.89}, {"atom": "Al30", "bonds_angstrom": {"O177": 1.725, "O175": 1.797, "O96": 1.811, "O60": 1.833}, "bond_angles_degrees": [93.3, 98.9, 113.7, 115.6, 115.9, 120.5], "iao_charge": 1.34, "iao_charge_in_the_clean_stack": 1.33}], "new_bonds_angstrom": {"Al13–O178": 1.77, "Al38–O218": 1.84, "Al38–O224": 1.83, "Al38–S236": 2.46, "O54–Si132": 1.75, "O70–S236": 1.6}, "broken_bonds_angstrom": {"Al4–O224": 2.42, "Al8–O178": 3.19, "Al13–O218": 2.68, "Al30–O194": 2.78, "Al38–O70": 3.02, "Al47–O116": 2.91}, "largest_move_of_a_host_atom_angstrom": {"within 5 Å": 1.33, "beyond": 1.08}, "hirshfeld_spins": {"S236": 0.68, "O70": 0.11}, "hyperfine_couplings_MHz": [{"atom": "S236", "isotope": "S-33", "isotropic": 17.8, "principal_values": [-66.7, -62.8, 183.0]}, {"atom": "O70", "isotope": "O-17", "isotropic": -10.4, "principal_values": [-48.3, 8.1, 9.0]}, {"atom": "O208", "isotope": "O-17", "isotropic": -14.3, "principal_values": [-30.7, -6.2, -6.1]}, {"atom": "Al49", "isotope": "Al-27", "isotropic": 21.0, "principal_values": [18.1, 18.5, 26.4]}], "localised_orbitals": [{"eV": 0.72, "spin": "down", "filling": 0.0, "share_on_the_near_atoms": 0.96, "largest_shares": {"S236": 0.66, "O70": 0.1}}, {"eV": 4.41, "spin": "up", "filling": 0.0, "share_on_the_near_atoms": 0.57, "largest_shares": {"S236": 0.24, "O70": 0.09}}, {"eV": 4.75, "spin": "up", "filling": 0.0, "share_on_the_near_atoms": 0.46, "largest_shares": {"S236": 0.21, "O70": 0.08, "O57": 0.04, "Al13": 0.03}}], "included_correction_for_periodic_images_eV": 1.25}, {"charge": "+2", "net_spin_moment_mu_B": 0, "atoms": [{"atom": "S236", "bonds_angstrom": {"O70": 1.685, "Al38": 2.338}, "bond_angles_degrees": [95.7], "iao_charge": 0.13}, {"atom": "Al4", "bonds_angstrom": {"O171": 1.716, "O218": 1.77, "O207": 1.827, "O178": 1.881}, "bond_angles_degrees": [93.1, 98.2, 107.1, 111.7, 120.0, 122.3], "iao_charge": 1.38, "iao_charge_in_the_clean_stack": 1.36}, {"atom": "O224", "bonds_angstrom": {"Si162": 1.663, "Al13": 1.801, "Al38": 1.86}, "bond_angles_degrees": [87.6, 119.4, 137.7], "iao_charge": -0.89, "iao_charge_in_the_clean_stack": -0.9}, {"atom": "Al8", "bonds_angstrom": {"O116": 1.794, "O118": 1.807, "O207": 1.818, "O125": 1.829, "O77": 2.206}, "iao_charge": 1.34, "iao_charge_in_the_clean_stack": 1.31}, {"atom": "O178", "bonds_angstrom": {"Al13": 1.772, "Al52": 1.799, "Al4": 1.881}, "bond_angles_degrees": [97.1, 121.0, 140.3], "iao_charge": -0.89, "iao_charge_in_the_clean_stack": -0.91}, {"atom": "Al13", "bonds_angstrom": {"O194": 1.704, "O178": 1.772, "O96": 1.776, "O224": 1.801}, "bond_angles_degrees": [92.0, 95.2, 102.4, 104.3, 116.9, 136.6], "iao_charge": 1.35, "iao_charge_in_the_clean_stack": 1.37}, {"atom": "O218", "bonds_angstrom": {"Al4": 1.77, "Al23": 1.838, "Al38": 1.901}, "bond_angles_degrees": [92.7, 116.1, 141.2], "iao_charge": -0.92, "iao_charge_in_the_clean_stack": -0.89}, {"atom": "Al30", "bonds_angstrom": {"O177": 1.755, "O175": 1.814, "O60": 1.828, "O96": 1.828}, "bond_angles_degrees": [90.8, 97.4, 109.4, 112.0, 117.0, 129.8], "iao_charge": 1.31, "iao_charge_in_the_clean_stack": 1.33}], "new_bonds_angstrom": {"Al13–O178": 1.77, "Al38–O218": 1.9, "Al38–O224": 1.86, "Al38–S236": 2.34, "O54–Si132": 1.77, "O70–S236": 1.69}, "broken_bonds_angstrom": {"Al4–O224": 2.41, "Al8–O178": 3.15, "Al13–O218": 2.65, "Al30–O194": 2.73, "Al38–O70": 3.01, "Al47–O116": 2.91}, "largest_move_of_a_host_atom_angstrom": {"within 5 Å": 1.26, "beyond": 1.06}, "localised_orbitals": [{"eV": -0.58, "spin": "both", "filling": 1.0, "share_on_the_near_atoms": 0.9, "largest_shares": {"S236": 0.47, "O70": 0.17, "Al38": 0.07}}, {"eV": -0.01, "spin": "both", "filling": 1.0, "share_on_the_near_atoms": 0.96, "largest_shares": {"S236": 0.66}}, {"eV": 5.51, "spin": "both", "filling": 0.0, "share_on_the_near_atoms": 0.68, "largest_shares": {"S236": 0.32, "O70": 0.13, "O57": 0.06}}], "included_correction_for_periodic_images_eV": 0.55}, {"charge": "+1", "net_spin_moment_mu_B": 1, "atoms": [{"atom": "S236", "bonds_angstrom": {"Si132": 2.121, "Al38": 2.277}, "bond_angles_degrees": [87.7], "iao_charge": -0.02}], "new_bonds_angstrom": {"Al38–S236": 2.28, "Si132–S236": 2.12}, "largest_move_of_a_host_atom_angstrom": {"within 5 Å": 0.27, "beyond": 0.18}, "hirshfeld_spins": {"S236": 0.67, "O208": 0.1}, "hyperfine_couplings_MHz": [{"atom": "S236", "isotope": "S-33", "isotropic": 37.0, "principal_values": [-41.3, -40.3, 192.6]}, {"atom": "O208", "isotope": "O-17", "isotropic": -27.0, "principal_values": [-67.2, -7.0, -6.7]}, {"atom": "O57", "isotope": "O-17", "isotropic": -24.7, "principal_values": [-49.8, -12.4, -11.9]}, {"atom": "O80", "isotope": "O-17", "isotropic": -21.7, "principal_values": [-33.9, -15.7, -15.6]}], "localised_orbitals": [{"eV": 1.68, "spin": "down", "filling": 0.0, "share_on_the_near_atoms": 0.97, "largest_shares": {"S236": 0.65, "O208": 0.1}}], "included_correction_for_periodic_images_eV": 0.16}, {"charge": "0", "net_spin_moment_mu_B": 0, "atoms": [{"atom": "S236", "bonds_angstrom": {"Si132": 2.05, "Al38": 2.163}, "bond_angles_degrees": [86.6], "iao_charge": -0.44}], "new_bonds_angstrom": {"Al38–S236": 2.16, "Si132–S236": 2.05}, "largest_move_of_a_host_atom_angstrom": {"within 5 Å": 0.28, "beyond": 0.12}, "localised_orbitals": [{"eV": -0.16, "spin": "both", "filling": 1.0, "share_on_the_near_atoms": 0.64, "largest_shares": {"S236": 0.28, "O121": 0.08, "O57": 0.07, "O65": 0.06}}, {"eV": 0.32, "spin": "both", "filling": 1.0, "share_on_the_near_atoms": 0.91, "largest_shares": {"S236": 0.4, "O57": 0.23, "O110": 0.09, "Si132": 0.06}}, {"eV": 1.05, "spin": "both", "filling": 1.0, "share_on_the_near_atoms": 0.96, "largest_shares": {"S236": 0.68}}], "included_correction_for_periodic_images_eV": 0.0, "near_atoms_angstrom": {"S236": [0.0, 0.0, 0.0], "Si132": [-0.19, 2.03, 0.17], "Al38": [-0.96, 0.2, -1.93], "O57": [0.48, -2.54, 0.21], "O65": [0.26, 2.26, 1.7], "Si162": [-0.82, -2.51, 1.15], "O80": [-1.28, -1.38, 2.21], "O208": [0.96, 2.62, -0.88], "O70": [0.24, 1.03, -2.9], "O110": [-1.59, 2.71, -0.18], "O98": [-2.55, 0.87, -1.71], "O96": [-1.19, -1.39, -2.65], "Al11": [1.83, -2.69, -0.79], "O64": [3.04, -1.35, -0.72], "O224": [-2.08, -2.77, 0.11], "Al13": [-2.11, -2.49, -1.62], "Al50": [2.73, 2.73, -0.23]}}], "higher_forms_with_the_passivant": {"charge +6": {"r²SCAN": [{"eV_higher": 2.8, "net_spin_moment_mu_B": 0, "new_bonds_angstrom": {"Al3–O74": 2.28, "Al11–O85": 2.1, "Al11–O121": 1.87, "Al12–O68": 2.06, "Al13–O124": 2.1, "Al13–O178": 1.79, "Al14–O99": 2.17, "Al15–O217": 2.01, "Al18–O172": 1.86, "Al19–O106": 2.03, "Al27–O67": 2.16, "Al30–O72": 1.83, "Al32–O177": 1.81, "Al38–O218": 1.72, "Al38–O224": 1.78, "O54–Si132": 1.8, "O60–S236": 1.51, "O70–S236": 1.56, "O84–Si163": 1.85, "O96–S236": 1.59}, "broken_bonds_angstrom": {"Al4–O224": 3.0, "Al7–O205": 2.84, "Al8–O178": 3.48, "Al11–O60": 3.04, "Al13–O96": 3.08, "Al18–O177": 3.42, "Al21–O172": 3.02, "Al23–O218": 3.7, "Al30–O96": 2.35, "Al32–O60": 3.38, "Al38–O70": 3.78, "Al47–O116": 3.15}}]}, "charge +2": {"HSE06": [{"eV_higher": 0.23, "net_spin_moment_mu_B": 0, "new_bonds_angstrom": {"Al11–O121": 1.97, "Al32–O118": 2.05, "Al38–S236": 2.28, "O54–Si132": 1.74, "O57–S236": 1.74}, "broken_bonds_angstrom": {"Al8–O77": 2.38, "Al30–O194": 2.81}}], "r²SCAN": [{"eV_higher": 0.1, "net_spin_moment_mu_B": 0, "new_bonds_angstrom": {"Al11–O121": 1.97, "Al32–O118": 2.04, "Al38–S236": 2.29, "O54–Si132": 1.75, "O57–S236": 1.77}, "broken_bonds_angstrom": {"Al8–O77": 2.35, "Al30–O194": 2.81}}, {"eV_higher": 0.24, "net_spin_moment_mu_B": 0, "new_bonds_angstrom": {"Al38–S236": 2.29, "O54–Si132": 1.75, "O57–S236": 1.79}, "broken_bonds_angstrom": {"Al30–O194": 2.83}}, {"eV_higher": 0.31, "net_spin_moment_mu_B": 0, "new_bonds_angstrom": {"Al11–O121": 1.92, "Al13–O178": 2.1, "Al32–O118": 1.99, "Al36–O96": 2.19, "Al38–O81": 1.97, "Al38–S236": 2.63, "O57–S236": 1.78, "Si132–S236": 2.32}, "broken_bonds_angstrom": {"Al47–O116": 2.41}}, {"eV_higher": 0.39, "net_spin_moment_mu_B": 0, "new_bonds_angstrom": {"Al11–O121": 1.94, "Al15–O217": 2.12, "Al32–O118": 2.0, "Al38–S236": 2.38, "O57–S236": 1.77, "Si132–S236": 2.27}, "broken_bonds_angstrom": {"Al49–O208": 2.46}}, {"eV_higher": 0.49, "net_spin_moment_mu_B": 0, "new_bonds_angstrom": {"Al15–O217": 2.1, "Al38–S236": 2.38, "O57–S236": 2.12, "Si132–S236": 2.18, "O208–S236": 2.0}, "broken_bonds_angstrom": {"Al49–O208": 2.93}}, {"eV_higher": 0.58, "net_spin_moment_mu_B": 0, "new_bonds_angstrom": {"Al36–O96": 2.23, "Al38–O81": 1.95, "Al38–S236": 2.65, "O57–S236": 1.84, "Si132–S236": 2.31}}, {"eV_higher": 0.68, "net_spin_moment_mu_B": 0, "new_bonds_angstrom": {"Al11–O121": 1.97, "Al15–O217": 2.03, "Al31–O60": 1.97, "Al32–O118": 1.92, "Al38–O110": 1.76, "Si132–S236": 2.16, "O213–S236": 1.75}, "broken_bonds_angstrom": {"Al6–O110": 2.8, "Al8–O118": 3.15, "Al39–O213": 2.87, "Al47–O116": 2.85}}]}, "charge +1": {"r²SCAN": [{"eV_higher": 0.13, "net_spin_moment_mu_B": 1, "new_bonds_angstrom": {"Al11–O121": 2.16, "Al32–O118": 2.04, "Al38–S236": 2.28, "Si132–S236": 2.12}}, {"eV_higher": 0.17, "net_spin_moment_mu_B": 1, "new_bonds_angstrom": {"Al38–S236": 2.24, "Si132–S236": 2.11}}, {"eV_higher": 0.96, "net_spin_moment_mu_B": 1, "new_bonds_angstrom": {"Al38–S236": 2.23, "O54–Si132": 1.78}}, {"eV_higher": 1.05, "net_spin_moment_mu_B": 1, "new_bonds_angstrom": {"Al13–O178": 1.77, "Al38–O218": 1.88, "Al38–O224": 2.01, "Al38–S236": 2.26, "Si132–S236": 2.13}, "broken_bonds_angstrom": {"Al4–O224": 2.32, "Al8–O178": 3.03, "Al13–O218": 2.38, "Al38–O70": 3.16, "Al47–O116": 2.75}}]}, "charge 0": {"r²SCAN": [{"eV_higher": 0.75, "net_spin_moment_mu_B": 0, "new_bonds_angstrom": {"Al11–O121": 2.08, "Al32–O118": 1.95, "Al38–O110": 1.85, "Al50–S236": 2.44, "Si132–S236": 2.02}}]}}, "run_times": ["r²SCAN relaxation in our DFT code, 15 runs (234 to 235 atoms): 40 to 274 s each on 16 vCPUs (AMD EPYC, Intel Xeon).", "search of the defect's forms with the learned potential PET-MAD, 4 runs (234 to 235 atoms): 276 to 331 s each on 16 vCPUs (AMD EPYC).", "r²SCAN single point with a search for lower states in our DFT code, 5 runs (234 to 235 atoms): 67 to 225 s each on 16 vCPUs (AMD EPYC, Intel Xeon).", "r²SCAN rough single points on the proposed forms in our DFT code, 6 runs (234 to 235 atoms): 28 to 132 s each on 16 vCPUs (AMD EPYC, Intel Xeon).", "relaxations with a learned potential, and not DFT, 12 runs (234 to 235 atoms): 7 to 15 s each on one shared H100.", "HSE06 relaxation in our DFT code (235 atoms): 16 s on one H200.", "HSE06 single point with a search for lower states in our DFT code (235 atoms): 25 s on one H200.", "HSE06 relaxation in our DFT code, 5 runs (234 atoms): 154 to 717 s each on 16 vCPUs (AMD EPYC, Intel Xeon).", "HSE06 single point with a search for lower states in our DFT code, 3 runs (234 atoms): 1,304 to 1,692 s each on 16 vCPUs (Intel Xeon).", "r²SCAN relaxation in our DFT code, 49 runs (235 atoms): 11 to 44 s each on one H100.", "r²SCAN single point with a search for lower states in our DFT code, 8 runs (235 atoms): 10 to 15 s each on one H100.", "HSE06 relaxation in our DFT code, 9 runs (235 atoms): 15 to 28 s each on one H100.", "HSE06 single point with a search for lower states in our DFT code, 7 runs (235 atoms): 25 to 32 s each on one H100.", "HISS single point with a search for lower states in our DFT code, 3 runs (234 atoms): 636 to 1,798 s each on 16 vCPUs (AMD EPYC, Intel Xeon).", "HISS single point with a search for lower states in our DFT code (235 atoms): 36 s on one H200.", "TASK single point with a search for lower states in our DFT code, 4 runs (234 to 235 atoms): 71 to 247 s each on 16 vCPUs (AMD EPYC, Intel Xeon).", "HISS single point with a search for lower states in our DFT code, 7 runs (235 atoms): 38 to 49 s each on one H100.", "TASK single point with a search for lower states in our DFT code, 7 runs (235 atoms): 10 to 18 s each on one H100."]}